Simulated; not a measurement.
{"formula": "Sc4Mg3Pt", "space_group": "P4/mmm", "property": "orbital make-up of the electronic states", "method": {"name": "r²SCAN, with Löwdin's projections of the states", "program": "our DFT code", "known_error": "In our tests on 61 crystals, our DFT code and VASP agreed within 0.05 eV on a centre and 1 point on a share nine times in ten, but another choice of orbitals often changes a share by 10 to 60% of itself, and typically moves a centre by 0.1 eV, or by 0.3 for an early metal's d and 0.7 for a metal's p."}, "notes": ["Our DFT code projects the states on free atoms' orbitals, made orthogonal by Löwdin's method, and our own script averages over energy, so counts and shares are approximate.", "A shell's centre is the mean energy of the middle 80% of its filled states, over all its element's atoms, and its marks are the means around their 10% and 90% points. Its count includes its share of the bonds, so a formally empty shell has one too.", "Energies are from the Fermi level, and states are counted down to −12 eV, or −17 for Sc 3d. A shell may have gaps between its marks, so its centre is a mean and needn't be a level. Weight in a distant band can pull a mark far out, and the centre too.", "Densities of states are of both spins, and are converged to about 5%, except beside narrow peaks and in dips. Those at the Fermi level are averaged over about 0.1 eV, so beside a steep edge they take in its tail.", "The rest of the states lies in shells that aren't named, such as most elements' outer s, or in no orbital, as between the atoms. Most metals' empty p shells aren't projected on, so their neighbours' counts and shares take in part of that weight.", "The d shell of Sc is wide enough to take in part of the neighbours' states, so its weight in the filled states and at the Fermi level can be too high.", "These states are calculated without spin–orbit coupling, which would split Pt 5d."], "caution": "The crystal's structure or ground state is in some doubt; see the notes after the results.", "values": {"filled_shells": {"Sc 3d": {"electrons_per_atom": 2.0, "centre_eV": -1.31, "lower_mark_eV": -3.9, "upper_mark_eV": -0.2}, "Pt 5d": {"electrons_per_atom": 9.0, "centre_eV": -3.74, "lower_mark_eV": -4.6, "upper_mark_eV": -2.4}}, "states_at_the_fermi_level_per_eV_per_atom": 0.65, "mean_states_per_eV_per_atom_in_ranges_from_the_fermi_level": {"−1.5 to 0 eV": 0.72, "−0.3 to 0 eV": 0.88, "0 to 0.3 eV": 0.6, "0 to 1.5 eV": 1.05}, "shares_at_the_fermi_level_percent": {"Sc 3d": 68, "Pt 5d": 3, "the rest": 29}, "states_at_the_fermi_level_per_eV_per_atom_of_its_element": {"Sc 3d": 0.88, "Pt 5d": 0.18}}, "structure": {"cell": {"a": 3.446, "c": 14.575}, "sites": [["Sc", "2g", 0, 0, 0.1337], ["Sc", "2g", 0, 0, 0.397], ["Mg", "1c", 0.5, 0.5, 0], ["Mg", "2h", 0.5, 0.5, 0.263], ["Pt", "1d", 0.5, 0.5, 0.5]], "relaxed_in": "r²SCAN", "starting_structure": "a calculated one from the Alexandria database"}, "ground_state": {"method": "r²SCAN", "program": "our DFT code", "energy_above_hull_meV_per_atom": 45, "magnetic_order": "antiferromagnetic", "kind_of_order_is_decided_in_this_method": false}, "notes_on_the_results": {"notes": ["Within 1.5 eV of the Fermi level the density of states, per eV and atom and averaged over about 0.1 eV, is highest (1.89) at +1.40 eV. Within 1.5 eV of the Fermi level it is lowest (0.43) at the lower end of that range.", "The remaining notes are on the crystal's structure and ground state.", "The magnetic order is undecided, since the lowest states are too close to rank with confidence. DFT often gives a metal weak moments that the real one lacks, so this one's may not be real."]}, "run_times": {"this_property": ["Our DFT code, r²SCAN single point with density of states (8 atoms, 300 k-points, 1,805-point k-mesh for the density of states, spin-polarised): 50 s on 16 vCPUs (AMD EPYC)."]}}